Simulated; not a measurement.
{"formula": "ScAl2F9", "space_group": "P-3m1", "property": "surface energy and band edges", "of": {"face": "(0 1 -1 1)", "termination": "half a plane of F, with F at 0.13 Å and ScAl2F6 at 1.87 Å beneath it as cut"}, "method": {"name": "r²SCAN on a slab, with HSE06 for the band edges that are marked so", "program": "dft", "known_error": "In our tests on ten faces, ionisation energies were on average 0.4 eV off in HSE06 and 0.8 in r²SCAN, and up to 1.1 and 1.7 too low (MgO), and seven faces' affinities 0.3 and 0.4 eV off on average, and up to 0.9 and 1.2; the surface energy is untested."}, "notes": ["The band edges are the crystal's own, and leave out the face's states in the gap.", "The cut leaves half of one plane on each side, and a face that ends in a whole plane can have very different values.", "The cut breaks 4.8 Sc–F (2.00 Å) and 2.4 Al–F (1.82 Å) bonds per nm², for the two new faces together.", "The slab is bare and stoichiometric. A learned potential (PET-OMat) chose its cut and starting positions, from which r²SCAN relaxed it, with its middle held. A reconstruction may have been missed.", "The remaining notes are on the crystal's structure and ground state.", "The gap of a halide in r²SCAN is typically 25 to 35% too narrow, by our tests."], "caution": "Some of these results are doubtful; see the notes after them.", "values": {"surface_energy_J_per_m2": 0.92, "ionisation_energy_eV": 11.39, "electron_affinity_eV": 3.93, "ionisation_energy_hse06_eV": 12.5, "electron_affinity_hse06_eV": 3.19, "gap_at_face_eV": 4.67, "filled_surface_states_above_valence_top_eV": 2.33, "empty_surface_states_below_conduction_bottom_eV": 0.44, "tensile_surface_stress_averaged_over_directions_N_per_m": 1.2, "outer_atoms_move_out_from_slab_middle_A": {"F": -0.14}}, "structure": {"cell": {"a": 5.269, "c": 6.531}, "sites": [["Sc", "1a", 0, 0, 0], ["Al", "2d", "1/3", "2/3", 0.3471], ["F", "3f", 0.5, 0, 0.5], ["F", "6i", 0.1749, 0.8251, 0.1843]], "relaxed_in": "r²SCAN", "starting_structure": "a calculated one, made by putting other elements into a structure from the Materials Project or the Crystallography Open Database and relaxing it with the learned potential PET-OMat", "slab": {"atoms": 120, "thickness_A": 18.7, "surface_cell": {"a": 8.39, "b": 10.54, "gamma": 71.7}}}, "ground_state": {"method": "r²SCAN", "program": "dft", "energy_above_hull_meV_per_atom": 15, "magnetic_order": "none"}, "notes_on_the_results": {"notes": ["The gap is wider than any in our tests, so the band edges may be off by more than in those.", "The surface stress isn't converged with thickness: a thinner slab gives 0.6 N/m."]}, "run_times": {"this_property": ["The learned potential PET-OMat, first guess at the structure, which DFT may not use (12 atoms): 10 s on 4 vCPUs (AMD EPYC).", "The learned potential PET-OMat, screening and relaxations of candidate slabs, 3 runs (at most 128 atoms): from 1.9 min (1 face) to 22 min (12 faces) on 16 vCPUs (AMD EPYC), summing to 27 min.", "r²SCAN relaxation in a fixed cell, 6 runs (cell with vacuum): from 27 s (72 atoms, 4 k-points, 5 steps) to 60 s (120 atoms, 8 k-points, 7 steps) on 16 vCPUs (AMD EPYC), summing to 4.3 min.", "r²SCAN single point, 11 runs: from 10 s (72 atoms, 3 k-points, cell with vacuum) to 2.5 min (60 atoms, 121 k-points, cell with vacuum) on 16 vCPUs (AMD EPYC), summing to 6.7 min.", "r²SCAN single point, 5 runs: from 12 s (12 atoms, 112 k-points) to 39 s (48 atoms, 6 k-points, cell with vacuum) on 4 vCPUs (AMD EPYC), summing to 1.7 min.", "r²SCAN single point with band energies, 3 runs (cell with vacuum): from 51 s (72 atoms, 12 k-points, bands at 18 k-points) to 85 s (120 atoms, 6 k-points, bands at 17 k-points) on 16 vCPUs (AMD EPYC), summing to 3.4 min.", "r²SCAN single point with band energies, 2 runs (12 atoms, bands at 1 k-point): 6 s (36 k-points) and 7 s (4×4×4 k-mesh) on 4 vCPUs (AMD EPYC).", "HSE06 single point with band energies (12 atoms, 36 k-points, bands at 2 k-points): 11 s on 16 vCPUs (AMD EPYC).", "HSE06 single point, 3 runs (cell with vacuum): from 45 s (72 atoms, 3 k-points) to 2.5 min (72 atoms, 4 k-points) on 16 vCPUs (AMD EPYC), summing to 4.3 min.", "Together these used 12 vCPU-hours.", "These runs were for 4 cuts of its faces together."]}}